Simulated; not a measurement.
{"material": "amorphous SiO₂/largely crystalline HfO₂ with an oxide layer of Gd, at 10.9×10¹⁴ cations/cm²", "family": "thinner and thicker dipole layers between amorphous silica and largely crystalline hafnia", "design": {"dopant": "Gd", "codopant": null, "share": 50, "cations": 12}, "added_cations_1e14_per_cm2": {"Gd": 10.88}, "method": "Learned potentials made this structure. NEP89 quenched the two films, and PET-MAD relaxed them, and then, with every mass set to 25 u, melted the middle of the stack at 5000 K, held it at 3200 K for 4.5 ps, cooled it to 1400 K in 9 ps and then to 100 K, and relaxed it. r²SCAN in VASP at 420 eV (PAW, Γ point, dipole correction) then relaxed it for up to 12 steps, towards 0.12 eV/Å. Atoms tagged 0 stayed where the potentials put them, and those tagged 2 moved as one body. A threshold shift is the vacuum step of a blank, which is the same stack with a layer of HfO₂, less this stack's. The learned potential is poor for open 4f shells, so it melted Y in place of Gd, and only the DFT relaxation tells the two apart. There Gd is trivalent, with its 4f electrons held in the core, so their levels are left out of the gap. Our DFT code has no PAW file of Eu, Gd or Yb with 4f in the core, so VASP calculated these cells. The undoped ones are our DFT code's. The blank's layer has as many cations as this one. What HSE06 adds to the blank is taken from a blank with eight. No cell was tested for whether bonds still join the silica to the hafnia.", "check_against_measurements": "At this dose the method failed its check. With La, Al and Y, mean shifts from the blank were 0.37 V off, where predicting no shift gives 0.29, though the three came out in the measured order. From the stack with no layer, which wasn't the check's zero, they were 0.20 V off. The measured values were interpolated or scaled from other doses, and the other elements and quantities are unchecked at this one. Measured with Gd alone, in other stacks: about −0.35 V from a cap of unknown dose, though +0.11 V without the gate's silicon overlayer (Caraveo-Frescas et al., Applied Physics Letters, 2012).", "limits": "There is no silicon channel, gate metal or fixed charge, and the layer was put at the interface by hand. The potentials have no explicit long-range electrostatics. PET-MAD's energies favour large dipoles more than r²SCAN's do, so it probably exaggerates differences between layers. The slab's free faces can set its gap. The melt's height is fixed by an assumed volume for each oxide, which the added thickness mostly repeats.", "note": "This is one small glass. Its step scatters from glass to glass by 0.6 to 1.2 V, depending on the layer, so only the mean of many is a prediction. A state's shares are of its weight inside VASP's PAW spheres, and another division would give other shares.", "zero_of_the_shifts": "The blank only adds HfO₂ to HfO₂, which should shift nothing, yet its vacuum step lies 0.41 ± 0.05 V from that of the stack with no layer, for an unknown cause. So the zero of these shifts is unsure by about that much, and those from the blank were mostly more negative than the measured ones.", "threshold_shift_of_all_cells_V": {"mean": -0.701, "standard_error": 0.078, "cells": 128, "mean_from_the_stack_with_no_layer": -0.291}, "r2SCAN": {"vacuum_step_hafnia_less_silica_eV": -0.849, "slab_gap_eV": 4.406, "highest_filled_state_shares": {"O": 0.95, "Si": 0.0, "Hf": 0.05, "Gd": 0.0}, "lowest_empty_state_shares": {"O": 0.14, "Si": 0.0, "Hf": 0.85, "Gd": 0.01}, "threshold_shift_V": -0.961, "largest_force_left_eV_per_angstrom": 0.457, "dopants": {"Gd": {"effective_coordination_number": 5.13, "oxygen_bond_angstrom": 2.279, "share_of_its_oxygens_on_Si": 0.62, "share_of_its_oxygens_on_Hf": 0.45}}, "Si_O_Si_bridges": 36, "oxygens_on_one_Si": 24, "O_O_bonds": 0}, "structure_from_the_learned_potentials": {"cell_angstrom": [10.5, 10.5, 31.0], "elements": "O Si Si Si O O O Si O O O Si Si O Si O Si Si Si O Si O O Si O O O Si Si O O O O O Si O O Si O O Si O O O O Si O O Si O O O O Si O Si O O O Si Si O O Si O O O O O O O O Hf O O Hf O O O O Hf O O Hf Hf O Hf O O O Hf O Hf O O O O O Hf O Hf O O O Hf O O Hf O O Hf Hf O O Hf O O O O Hf Hf O O O O Hf O Hf O O Hf O O O Hf O O O Hf O Hf O O Hf O Gd O O O Gd Gd O O O O Gd Gd O Gd Gd Gd Gd Gd O O O O O O O Gd O O Gd", "tags": "111000111110010001101110010110011100010110000011001010110000011100100001212122111212211222111112212121112212111121222211221111222212112222221121111111111111111111111111111111", "positions_angstrom": [[6.377, 3.871, 16.074], [7.925, 4.39, 16.148], [6.452, 7.316, 9.336], [1.159, 3.825, 6.119], [6.919, 7.622, 6.135], [6.469, 1.469, 6.356], [10.368, 4.362, 10.163], [10.2, 3.105, 11.18], [2.975, 3.192, 16.352], [10.15, 8.052, 11.512], [9.55, 3.5, 12.601], [8.874, 3.632, 6.444], [10.361, 4.846, 8.62], [8.935, 3.531, 15.224], [3.841, 4.795, 5.923], [1.033, 4.197, 7.706], [7.846, 0.888, 7.033], [8.159, 0.913, 10.166], [4.318, 9.407, 10.217], [4.77, 3.497, 5.524], [1.414, 6.641, 18.231], [9.306, 2.057, 10.345], [5.67, 6.73, 15.257], [8.081, 8.376, 7.018], [1.217, 0.791, 8.356], [8.219, 4.331, 17.753], [1.856, 8.238, 7.536], [10.109, 3.803, 14.14], [10.229, 9.338, 10.596], [8.982, 2.022, 6.738], [10.392, 9.069, 8.988], [0.876, 2.758, 14.452], [5.664, 8.575, 10.084], [7.236, 5.48, 13.504], [2.26, 1.358, 7.253], [3.602, 4.779, 7.522], [3.718, 9.927, 8.746], [2.546, 2.802, 14.841], [2.317, 4.683, 5.33], [8.113, 6.028, 15.915], [5.463, 1.322, 11.881], [7.567, 8.204, 8.578], [1.594, 2.268, 6.104], [10.159, 4.002, 5.493], [4.715, 6.122, 5.601], [6.066, 3.047, 6.407], [4.361, 0.454, 10.877], [8.753, 10.059, 10.805], [0.318, 7.854, 8.012], [0.245, 6.421, 8.786], [0.898, 10.385, 11.164], [8.157, 9.908, 6.477], [5.623, 0.339, 13.136], [4.162, 3.597, 8.464], [6.87, 1.327, 11.034], [7.156, 6.638, 14.63], [7.372, 3.883, 5.882], [3.384, 2.216, 8.065], [7.768, 0.681, 8.619], [3.17, 9.232, 7.37], [5.41, 7.195, 6.611], [3.749, 3.832, 9.998], [6.899, 6.187, 10.346], [3.397, 7.491, 12.416], [5.585, 6.609, 8.126], [2.811, 0.039, 6.476], [3.747, 8.421, 13.672], [9.612, 7.793, 6.891], [8.996, 4.578, 7.767], [4.389, 8.449, 6.679], [5.712, 3.369, 7.979], [1.26, 2.668, 11.501], [4.242, 10.45, 25.241], [6.464, 3.493, 20.048], [5.714, 10.451, 23.856], [5.861, 10.498, 21.499], [2.949, 8.708, 25.613], [8.234, 6.949, 23.662], [7.783, 1.594, 17.774], [1.859, 8.646, 22.023], [3.461, 3.206, 21.663], [8.238, 3.45, 23.663], [7.2, 8.799, 21.83], [4.242, 3.451, 25.244], [6.826, 5.203, 24.148], [5.126, 1.512, 17.83], [0.819, 9.36, 16.447], [5.709, 6.952, 23.854], [0.143, 1.7, 25.664], [0.142, 8.702, 25.666], [6.604, 10.315, 17.526], [1.913, 7.322, 19.631], [7.931, 3.368, 21.47], [0.769, 2.567, 18.443], [8.023, 8.847, 18.097], [2.989, 10.452, 23.655], [5.39, 8.699, 25.669], [7.001, 1.658, 22.073], [9.494, 3.45, 25.244], [1.736, 5.208, 21.897], [1.576, 5.205, 24.142], [4.282, 5.069, 21.634], [0.348, 5.477, 18.599], [2.817, 3.395, 19.842], [1.579, 1.703, 24.141], [0.458, 6.954, 23.851], [0.681, 9.086, 14.491], [6.829, 1.701, 24.149], [9.784, 0.049, 19.86], [9.41, 4.948, 21.444], [2.861, 6.828, 21.453], [8.383, 6.591, 21.581], [5.714, 3.452, 23.857], [7.292, 6.465, 19.801], [1.578, 8.703, 24.139], [0.463, 10.452, 23.85], [0.14, 5.202, 25.667], [5.387, 5.202, 25.67], [6.896, 5.196, 22.014], [5.576, 5.46, 20.111], [9.492, 6.951, 25.244], [8.24, 10.445, 23.663], [4.382, 7.04, 20.053], [1.791, 1.846, 21.995], [6.635, 10.412, 19.712], [9.673, 1.467, 18.505], [2.987, 3.453, 23.66], [9.497, 10.449, 25.243], [8.2, 5.203, 25.617], [8.203, 1.703, 25.618], [2.604, 10.492, 21.456], [2.947, 5.207, 25.613], [5.072, 9.115, 17.305], [10.29, 0.385, 16.899], [6.827, 8.701, 24.147], [2.982, 6.96, 23.658], [0.461, 3.453, 23.851], [2.95, 1.704, 25.612], [4.239, 6.953, 25.242], [5.39, 1.701, 25.67], [6.364, 3.058, 18.055], [2.518, 0.08, 19.481], [8.2, 8.7, 25.62], [8.381, 9.276, 20.031], [3.19, 4.036, 13.993], [4.342, 9.923, 15.111], [9.471, 7.629, 20.271], [5.117, 4.772, 18.235], [5.063, 2.856, 12.09], [7.643, 10.073, 13.703], [2.279, 1.275, 10.093], [2.88, 1.243, 14.438], [4.341, 1.414, 21.524], [4.384, 6.177, 12.083], [6.577, 10.343, 15.55], [0.59, 3.973, 20.204], [2.833, 1.91, 18.212], [9.248, 2.688, 20.195], [8.834, 6.588, 18.176], [10.445, 7.276, 13.413], [6.134, 4.896, 11.843], [0.812, 0.563, 13.377], [3.628, 8.746, 18.789], [0.13, 5.294, 14.159], [0.342, 7.694, 17.472], [2.65, 9.865, 16.754], [2.721, 6.489, 17.284], [4.271, 9.362, 21.114], [1.992, 6.657, 12.518], [8.057, 7.913, 14.113], [2.763, 4.584, 11.96], [9.322, 0.728, 13.554], [3.306, 8.492, 11.071], [4.31, 5.253, 16.221]]}, "structure_after_r2SCAN": {"cell_angstrom": [10.5, 10.5, 31.0], "elements": "O Si Si Si O O O Si O O O Si Si O Si O Si Si Si O Si O O Si O O O Si Si O O O O O Si O O Si O O Si O O O O Si O O Si O O O O Si O Si O O O Si Si O O Si O O O O O O O O Hf O O Hf O O O O Hf O O Hf Hf O Hf O O O Hf O Hf O O O O O Hf O Hf O O O Hf O O Hf O O Hf Hf O O Hf O O O O Hf Hf O O O O Hf O Hf O O Hf O O O Hf O O O Hf O Hf O O Hf O Gd O O O Gd Gd O O O O Gd Gd O Gd Gd Gd Gd Gd O O O O O O O Gd O O Gd", "tags": "111000111110010001101110010110011100010110000011001010110000011100100001212122111212211222111112212121112212111121222211221111222212112222221121111111111111111111111111111111", "positions_angstrom": [[6.512, 2.979, 15.736], [8.019, 3.577, 15.858], [6.501, 7.254, 9.324], [1.159, 3.825, 6.119], [6.919, 7.622, 6.135], [6.469, 1.469, 6.356], [10.217, 4.392, 10.17], [10.268, 2.974, 10.982], [3.135, 2.323, 16.189], [9.999, 8.054, 11.562], [9.629, 2.917, 12.455], [8.874, 3.632, 6.444], [10.361, 4.846, 8.62], [9.174, 2.863, 15.003], [3.841, 4.795, 5.923], [1.033, 4.197, 7.706], [7.846, 0.888, 7.033], [8.155, 0.941, 10.137], [4.342, 9.265, 10.172], [4.77, 3.497, 5.524], [1.555, 5.688, 17.996], [9.401, 1.974, 10.078], [5.729, 5.961, 15.043], [8.081, 8.376, 7.018], [1.217, 0.791, 8.356], [8.288, 3.45, 17.459], [1.856, 8.238, 7.536], [10.325, 3.15, 13.923], [10.148, 9.302, 10.594], [8.982, 2.022, 6.738], [10.392, 9.069, 8.988], [1.07, 2.098, 14.238], [5.71, 8.475, 10.109], [7.255, 4.824, 13.166], [2.26, 1.358, 7.253], [3.602, 4.779, 7.522], [3.718, 9.927, 8.746], [2.715, 2.203, 14.636], [2.317, 4.683, 5.33], [8.174, 5.215, 15.614], [5.523, 1.153, 11.885], [7.567, 8.204, 8.578], [1.594, 2.268, 6.104], [10.159, 4.002, 5.493], [4.715, 6.122, 5.601], [6.066, 3.047, 6.407], [4.456, 0.233, 10.913], [8.681, 10.067, 10.811], [0.318, 7.854, 8.012], [0.245, 6.421, 8.786], [0.875, 10.254, 11.173], [8.157, 9.908, 6.477], [5.923, 0.115, 13.035], [4.162, 3.597, 8.464], [6.882, 1.522, 10.96], [7.192, 5.897, 14.378], [7.372, 3.883, 5.882], [3.384, 2.216, 8.065], [7.768, 0.681, 8.619], [3.17, 9.232, 7.37], [5.41, 7.195, 6.611], [3.99, 3.909, 10.015], [6.973, 6.106, 10.285], [3.372, 7.255, 12.19], [5.585, 6.609, 8.126], [2.811, 0.039, 6.476], [3.693, 8.238, 13.413], [9.612, 7.793, 6.891], [8.996, 4.578, 7.767], [4.389, 8.449, 6.679], [5.712, 3.369, 7.979], [1.373, 2.725, 11.139], [4.428, 9.311, 24.953], [6.714, 2.426, 19.713], [5.9, 9.312, 23.568], [6.004, 9.427, 21.247], [3.135, 7.569, 25.325], [8.42, 5.811, 23.374], [7.899, 0.638, 17.565], [2.066, 7.507, 21.753], [3.542, 2.07, 21.364], [8.423, 2.312, 23.375], [7.348, 7.702, 21.558], [4.428, 2.312, 24.956], [7.012, 4.065, 23.859], [5.283, 0.57, 17.384], [0.983, 8.483, 16.318], [5.895, 5.813, 23.566], [0.329, 0.562, 25.376], [0.328, 7.563, 25.378], [6.779, 9.347, 17.259], [2.07, 6.032, 19.494], [8.113, 2.28, 21.186], [0.881, 1.504, 18.062], [8.115, 7.832, 17.848], [3.174, 9.313, 23.367], [5.576, 7.561, 25.381], [7.166, 0.569, 21.786], [9.68, 2.312, 24.956], [1.921, 4.013, 21.663], [1.761, 4.066, 23.854], [4.439, 3.88, 21.347], [0.503, 4.463, 18.093], [2.927, 2.274, 19.545], [1.765, 0.564, 23.852], [0.644, 5.815, 23.563], [0.658, 8.16, 14.425], [7.015, 0.562, 23.861], [9.901, -1.002, 19.565], [9.543, 3.908, 21.094], [3.054, 5.643, 21.236], [8.514, 5.533, 21.289], [5.9, 2.313, 23.569], [7.418, 5.433, 19.54], [1.764, 7.564, 23.851], [0.649, 9.314, 23.562], [0.326, 4.064, 25.378], [5.573, 4.063, 25.382], [7.066, 4.087, 21.733], [5.768, 4.332, 19.891], [9.678, 5.813, 24.955], [8.426, 9.306, 23.375], [4.599, 5.932, 19.91], [1.949, 0.676, 21.728], [6.755, 9.366, 19.453], [9.775, 0.451, 18.254], [3.172, 2.314, 23.371], [9.682, 9.31, 24.955], [8.386, 4.065, 25.329], [8.389, 0.564, 25.33], [2.759, 9.349, 21.175], [3.132, 4.068, 25.325], [5.096, 8.366, 17.049], [10.217, -0.678, 16.641], [7.013, 7.563, 23.859], [3.168, 5.822, 23.369], [0.647, 2.315, 23.563], [3.136, 0.565, 25.324], [4.425, 5.814, 24.954], [5.576, 0.562, 25.381], [6.496, 2.106, 17.703], [2.601, -1.143, 19.193], [8.386, 7.562, 25.332], [8.497, 8.245, 19.778], [3.292, 3.621, 14.057], [4.534, 9.577, 14.91], [9.592, 6.604, 20.008], [5.254, 3.766, 18.012], [4.816, 2.575, 12.099], [7.847, 9.434, 13.393], [2.329, 1.044, 10.14], [3.147, 0.778, 13.98], [4.484, 0.315, 21.209], [4.404, 5.98, 11.958], [6.785, 9.474, 15.306], [0.751, 3.006, 19.791], [2.968, 0.771, 17.868], [9.455, 1.628, 19.938], [8.961, 5.661, 17.891], [10.282, 6.616, 13.146], [6.039, 4.537, 11.446], [1.014, -0.288, 13.493], [3.894, 7.59, 18.622], [0.457, 4.612, 13.815], [0.547, 6.854, 17.402], [2.639, 9.523, 16.257], [2.908, 5.764, 17.088], [4.446, 8.284, 20.823], [1.967, 6.42, 12.281], [8.073, 7.193, 13.903], [2.769, 4.322, 12.044], [9.527, 0.108, 13.599], [3.263, 8.273, 10.845], [4.442, 4.429, 15.99]]}, "run_times": ["melt and quench of 2 cells with the learned potential PET-MAD, 64 runs (174 atoms): 2,160 to 6,438 s each on 4 vCPUs (AMD EPYC, Intel Xeon).", "r²SCAN relaxation in VASP, 128 runs (174 atoms): 1,332 to 7,507 s each on 16 vCPUs (AMD EPYC, Intel Xeon).", "HSE06 single point in VASP, 4 runs (174 atoms): 1,498 to 1,744 s each on 16 vCPUs (AMD EPYC)."]}